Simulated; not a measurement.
{"series": "recombinative desorption, as the cover of the other sites changes (reaction: Cl* + H* → HCl(g); crystal: Ge₀.₈₇₅Sn₀.₁₂₅; face: (001)-2×1; strain: that of growth on Ge; at neighbouring atoms of two dimers in one row (Ge–Cl and Ge–H))", "what_changes": "the cover of the other sites", "about": "These values are gathered from the members' own records, and the series may have further members that aren't given here. A pair of members is compared in the methods that have both. The methods disagree on it if two put it in opposite orders, each by more than any stated margin, and it's otherwise too close to tell if one is within that margin. Signs are counted likewise. A percentage is null where the mean size is within the margin. Agreement between methods doesn't show that they're right.", "quantities": [{"quantity": "the barrier from the lowest earlier minimum on the surface to the saddle, in eV", "methods_and_checks": ["Plane-wave PAW DFT on slabs in the DFT code, with no zero-point terms. A learned potential proposed the structures, r²SCAN+rVV10 converged them, and any other method is a single point on those. This sort of step missed our check against measurements. Against 6 measured barriers to the desorption of H₂ from Si, Ge and diamond, and of HCl and HBr from Ge, with zero-point terms added and the lowest of our mechanisms for each, r²SCAN+rVV10 was off by 0.33 eV on average (15% of their mean size), and too high in 4. On the same structures the error was 0.34 eV (15%) in HSE06-D3(BJ), 0.43 eV (19%) in rev-vdW-DF2, 0.49 eV (21%) in RPBE. Of 8 differences over 0.3 eV between those cases, r²SCAN+rVV10 had the right sign in 8, and was off by 0.63 eV (39%) on average. Most of the references rest on desorption peaks with an assumed prefactor, and are uncertain by about 15%. The largest misses, on diamond, are each for one mechanism. RPBE has no dispersion term, so can put a state that dispersion binds, as it does a large adsorbed molecule, far too high. The methods' agreement is therefore also counted without it."], "members": [{"member": "H", "note": "Its own record lists a doubt. Its saddle is very loose, or another motion's.", "r²SCAN+rVV10": 2.06, "HSE06-D3(BJ)": 2.0, "rev-vdW-DF2": 1.65, "RPBE": 1.57}, {"member": "none", "note": "Its own record lists a doubt. Its saddle is very loose, or another motion's.", "r²SCAN+rVV10": 1.5, "HSE06-D3(BJ)": 1.41, "rev-vdW-DF2": 1.23, "RPBE": 1.21}], "agreement": {"margin": 0.03, "all methods but RPBE": {"on_each_member's_sign": {"agree": 2, "disagree": 0}, "on_each_pair's_order": {"agree": 1, "disagree": 0}}, "all methods": {"on_each_member's_sign": {"agree": 2, "disagree": 0}, "on_each_pair's_order": {"agree": 1, "disagree": 0}}, "HSE06-D3(BJ) against r²SCAN+rVV10": {"on_each_member's_sign": {"agree": 2, "disagree": 0}, "on_each_pair's_order": {"agree": 1, "disagree": 0}, "mean_difference": -0.075, "mean_absolute_difference_as_percent_of_the_mean_size": 4.2, "mean_absolute_difference_in_changes_between_members_as_percent_of_their_mean_size": 5.4}, "rev-vdW-DF2 against r²SCAN+rVV10": {"on_each_member's_sign": {"agree": 2, "disagree": 0}, "on_each_pair's_order": {"agree": 1, "disagree": 0}, "mean_difference": -0.34, "mean_absolute_difference_as_percent_of_the_mean_size": 19.1, "mean_absolute_difference_in_changes_between_members_as_percent_of_their_mean_size": 25.0}, "RPBE against r²SCAN+rVV10": {"on_each_member's_sign": {"agree": 2, "disagree": 0}, "on_each_pair's_order": {"agree": 1, "disagree": 0}, "mean_difference": -0.39, "mean_absolute_difference_as_percent_of_the_mean_size": 21.9, "mean_absolute_difference_in_changes_between_members_as_percent_of_their_mean_size": 35.7}}}, {"quantity": "the largest rise on the whole way from the reactants to the products, any desorption included, in eV", "methods_and_checks": ["Plane-wave PAW DFT on slabs in the DFT code, with no zero-point terms. A learned potential proposed the structures, r²SCAN+rVV10 converged them, and any other method is a single point on those. This sort of step missed our check against measurements. Against 6 measured barriers to the desorption of H₂ from Si, Ge and diamond, and of HCl and HBr from Ge, with zero-point terms added and the lowest of our mechanisms for each, r²SCAN+rVV10 was off by 0.33 eV on average (15% of their mean size), and too high in 4. On the same structures the error was 0.34 eV (15%) in HSE06-D3(BJ), 0.43 eV (19%) in rev-vdW-DF2, 0.49 eV (21%) in RPBE. Of 8 differences over 0.3 eV between those cases, r²SCAN+rVV10 had the right sign in 8, and was off by 0.63 eV (39%) on average. Most of the references rest on desorption peaks with an assumed prefactor, and are uncertain by about 15%. The largest misses, on diamond, are each for one mechanism. RPBE has no dispersion term, so can put a state that dispersion binds, as it does a large adsorbed molecule, far too high. The methods' agreement is therefore also counted without it."], "members": [{"member": "H", "note": "Its own record lists a doubt.", "r²SCAN+rVV10": 2.16, "HSE06-D3(BJ)": 2.16, "rev-vdW-DF2": 1.72, "RPBE": 1.72}, {"member": "none", "note": "Its own record lists a doubt.", "r²SCAN+rVV10": 1.81, "HSE06-D3(BJ)": 1.72, "rev-vdW-DF2": 1.47, "RPBE": 1.21}], "agreement": {"margin": 0.03, "all methods but RPBE": {"on_each_member's_sign": {"agree": 2, "disagree": 0}, "on_each_pair's_order": {"agree": 1, "disagree": 0}}, "all methods": {"on_each_member's_sign": {"agree": 2, "disagree": 0}, "on_each_pair's_order": {"agree": 1, "disagree": 0}}, "HSE06-D3(BJ) against r²SCAN+rVV10": {"on_each_member's_sign": {"agree": 2, "disagree": 0}, "on_each_pair's_order": {"agree": 1, "disagree": 0}, "mean_difference": -0.045, "mean_absolute_difference_as_percent_of_the_mean_size": 2.3, "mean_absolute_difference_in_changes_between_members_as_percent_of_their_mean_size": 25.7}, "rev-vdW-DF2 against r²SCAN+rVV10": {"on_each_member's_sign": {"agree": 2, "disagree": 0}, "on_each_pair's_order": {"agree": 1, "disagree": 0}, "mean_difference": -0.39, "mean_absolute_difference_as_percent_of_the_mean_size": 19.6, "mean_absolute_difference_in_changes_between_members_as_percent_of_their_mean_size": 28.6}, "RPBE against r²SCAN+rVV10": {"on_each_member's_sign": {"agree": 2, "disagree": 0}, "on_each_pair's_order": {"agree": 1, "disagree": 0}, "mean_difference": -0.52, "mean_absolute_difference_as_percent_of_the_mean_size": 26.2, "mean_absolute_difference_in_changes_between_members_as_percent_of_their_mean_size": 45.7}}}, {"quantity": "the reaction energy, in eV", "methods_and_checks": ["Plane-wave PAW DFT on slabs in the DFT code, with no zero-point terms. A learned potential proposed the structures, r²SCAN+rVV10 converged them, and any other method is a single point on those. This sort of step missed our check against measurements. Against 6 measured barriers to the desorption of H₂ from Si, Ge and diamond, and of HCl and HBr from Ge, with zero-point terms added and the lowest of our mechanisms for each, r²SCAN+rVV10 was off by 0.33 eV on average (15% of their mean size), and too high in 4. On the same structures the error was 0.34 eV (15%) in HSE06-D3(BJ), 0.43 eV (19%) in rev-vdW-DF2, 0.49 eV (21%) in RPBE. Of 8 differences over 0.3 eV between those cases, r²SCAN+rVV10 had the right sign in 8, and was off by 0.63 eV (39%) on average. Most of the references rest on desorption peaks with an assumed prefactor, and are uncertain by about 15%. The largest misses, on diamond, are each for one mechanism. RPBE has no dispersion term, so can put a state that dispersion binds, as it does a large adsorbed molecule, far too high. The methods' agreement is therefore also counted without it."], "members": [{"member": "H", "note": "Its own record lists a doubt.", "r²SCAN+rVV10": 2.16, "HSE06-D3(BJ)": 2.16, "rev-vdW-DF2": 1.72, "RPBE": 1.42}, {"member": "none", "note": "Its own record lists a doubt.", "r²SCAN+rVV10": 1.81, "HSE06-D3(BJ)": 1.72, "rev-vdW-DF2": 1.47, "RPBE": 1.16}], "agreement": {"margin": 0.03, "all methods but RPBE": {"on_each_member's_sign": {"agree": 2, "disagree": 0}, "on_each_pair's_order": {"agree": 1, "disagree": 0}}, "all methods": {"on_each_member's_sign": {"agree": 2, "disagree": 0}, "on_each_pair's_order": {"agree": 1, "disagree": 0}}, "HSE06-D3(BJ) against r²SCAN+rVV10": {"on_each_member's_sign": {"agree": 2, "disagree": 0}, "on_each_pair's_order": {"agree": 1, "disagree": 0}, "mean_difference": -0.045, "mean_absolute_difference_as_percent_of_the_mean_size": 2.3, "mean_absolute_difference_in_changes_between_members_as_percent_of_their_mean_size": 25.7}, "rev-vdW-DF2 against r²SCAN+rVV10": {"on_each_member's_sign": {"agree": 2, "disagree": 0}, "on_each_pair's_order": {"agree": 1, "disagree": 0}, "mean_difference": -0.39, "mean_absolute_difference_as_percent_of_the_mean_size": 19.6, "mean_absolute_difference_in_changes_between_members_as_percent_of_their_mean_size": 28.6}, "RPBE against r²SCAN+rVV10": {"on_each_member's_sign": {"agree": 2, "disagree": 0}, "on_each_pair's_order": {"agree": 1, "disagree": 0}, "mean_difference": -0.695, "mean_absolute_difference_as_percent_of_the_mean_size": 35.0, "mean_absolute_difference_in_changes_between_members_as_percent_of_their_mean_size": 25.7}}}]}